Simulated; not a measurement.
{"formula": "FeRh4PdGa2", "space_group": "P4/mmm", "property": "electric field gradients and quadrupole couplings", "method": {"name": "r²SCAN", "program": "our DFT code", "known_error": "In our tests on 74 crystals, none a known magnet or with a U, 83 quadrupole couplings lay typically 10% from the measured ones, but small ones can be far off, and in four salts with nearly degenerate d orbitals Fe's Mössbauer splittings were mostly 1.6 to 3 times too large."}, "notes": ["The gradients are for atoms at rest. Vzz is the tensor's principal value of largest size. A coupling is the size of eQVzz/h, for the isotope's tabulated quadrupole moment Q (Stone, IAEA, INDC(NDS)-0833, 2021). A site's number counts its element's sites in the structure's order.", "The gradient at Pd is what is left of large parts that cancel. In our repeats of gradients over 0.3 × 10²¹ V/m² that passed our other checks, our DFT code's and VASP's sizes differed by over a quarter at 3 of 36 sites of Pd and 12 of 55 of Pt.", "The gradients are those of the magnetic state, whose order, uneven filling of the orbitals or slight distortion can give a site a gradient or an asymmetry that the structure's symmetry forbids. Where it makes a site's atoms differ, the largest is given. An NQR line leaves out the hyperfine field of that order, which would split it.", "The remaining notes are on the crystal's structure and ground state.", "r²SCAN puts the magnetic metals Cr, Fe and Co too low in energy beside many of their compounds, so one that has been made can seem unstable, most of all where that element is among its competing phases.", "r²SCAN can give a metal moments that are too large, or that the real one lacks, and can choose the wrong order."], "caution": "Some of these results are doubtful; see the notes after them.", "values": {"sites": {"Fe": {"Vzz_1e21_V_per_m2": -1.11, "asymmetry": 0.0}, "Rh": {"Vzz_1e21_V_per_m2": -3.53, "asymmetry": 0.61}, "Pd": {"Vzz_1e21_V_per_m2": -4.22, "asymmetry": 0.0, "isotope": "105Pd", "quadrupole_coupling_size_MHz": 67.4, "highest_NQR_line_MHz": 20.2}, "Ga1": {"Vzz_1e21_V_per_m2": 0.11, "asymmetry": 0.0, "Vzz_axis": "along c", "isotope": "69Ga", "quadrupole_coupling_size_MHz": 0.454, "highest_NQR_line_MHz": 0.227}, "Ga2": {"Vzz_1e21_V_per_m2": 0.42, "asymmetry": 0.0, "Vzz_axis": "along c", "isotope": "69Ga", "quadrupole_coupling_size_MHz": 1.75, "highest_NQR_line_MHz": 0.875}}}, "structure": {"cell": {"a": 4.209, "c": 6.227}, "sites": [["Fe", "1a", 0, 0, 0], ["Rh", "4i", 0, 0.5, 0.2354], ["Pd", "1d", 0.5, 0.5, 0.5], ["Ga", "1b", 0, 0, 0.5], ["Ga", "1c", 0.5, 0.5, 0]], "relaxed_in": "r²SCAN", "starting_structure": "a calculated one from the Open Quantum Materials Database"}, "ground_state": {"method": "r²SCAN", "program": "our DFT code", "energy_above_hull_meV_per_atom": 53, "magnetic_order": "ferromagnetic"}, "notes_on_the_results": {"notes": ["By Löwdin's projections, Ga1's p orbital along the axis of Vzz holds 0.78 electrons, and the two across it 0.77 each on average; Ga2's p orbital along the axis of Vzz holds 0.79 electrons, and the two across it 0.83 each on average. These counts move charge from anions to cations, so they compare only between sites with like neighbours, and to about 0.03 electron. In our tests an imbalance of under 0.2 electron followed the gradient poorly.", "At Fe, Rh and Pd, a coarser mesh of k-points may change the gradient by up to a quarter, or by 0.04 × 10²¹ V/m² where it is small."]}, "run_times": {"this_property": ["Our DFT code, r²SCAN single point with electric field gradients, 2 runs (8 atoms, spin-polarised): 37 s (1,690 k-points) and 64 s (3,528 k-points) on 16 vCPUs (AMD EPYC).", "Our DFT code, r²SCAN single point (8 atoms, 810 k-points, spin-polarised): 74 s on 4 vCPUs (AMD EPYC).", "Together these used 32 vCPU-minutes."]}}